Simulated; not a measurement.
{"material": "amorphous Si₅₆Mg₃₆Al₈ oxide", "nominal_atomic_percent": {"Al": 3.08, "Mg": 13.85, "O": 61.54, "Si": 21.54}, "how_its_cells_were_made": "The learned potential PET-MAD-S 1.6 cooled 6 melts of about 100 atoms (starting temperature 3600 to 4100 K) at 79 to 90 K/ps, with its pressure corrected to DFT's, to 45% of their starting temperature, and then to 300 K in a few ps. VASP, in r²SCAN+rVV10 without spin, then relaxed each glass's atoms and volume at 0 K. Springs kept the hot anions from pairing. So fast a quench leaves more disorder than a real glass has, and the composition may really crystallise or unmix.", "cell": "Number 3 of 6. One cell's values scatter about the glass's.", "atoms_in_the_cell": {"Al": 4, "Mg": 13, "O": 61, "Si": 21}, "structure": {"method": "A learned potential's quench, last relaxed in r²SCAN+rVV10 by our DFT code.", "cubic_cell_side_angstrom": 11.058, "positions_angstrom": {"Al": [[2.68, 4.29, 6.15], [3.36, 7.65, 8.35], [6.15, 1.4, 4.23], [1.5, 0.55, 9.74]], "Mg": [[3.22, 2.82, 2.82], [9.51, 1.92, 4.92], [2.57, 3.02, 8.83], [7.81, 8.68, 7.71], [2.56, 8.48, 4.14], [3.87, 5.3, 0.46], [1.14, 9.24, 7.37], [8.13, 5.77, 8.38], [7.29, 7.64, 5.0], [3.29, 10.73, 1.44], [10.71, 1.33, 8.19], [9.61, 9.82, 5.47], [10.61, 3.23, 2.09]], "O": [[6.11, 10.77, 3.93], [6.25, 8.26, 6.65], [2.22, 4.85, 7.73], [7.07, 1.45, 8.11], [6.39, 8.7, 10.84], [0.56, 10.69, 8.55], [0.72, 5.16, 9.63], [7.49, 11.04, 10.26], [8.52, 7.0, 6.45], [10.73, 7.24, 10.8], [4.1, 0.28, 6.61], [2.04, 1.27, 5.08], [4.02, 6.86, 6.96], [3.57, 3.56, 10.46], [5.44, 10.6, 8.74], [7.35, 10.29, 1.76], [5.47, 3.8, 0.95], [4.46, 1.91, 4.54], [10.68, 8.38, 6.32], [4.03, 1.63, 1.37], [1.61, 7.35, 8.27], [1.69, 9.74, 5.31], [3.82, 9.28, 2.83], [1.77, 7.08, 3.22], [7.99, 4.16, 1.51], [3.23, 2.74, 6.83], [10.36, 6.1, 4.83], [4.69, 7.28, 1.21], [8.97, 9.12, 0.14], [8.45, 4.53, 9.82], [9.41, 1.81, 6.92], [1.53, 0.28, 0.44], [4.2, 7.27, 9.84], [10.65, 0.29, 4.85], [8.67, 7.59, 9.08], [8.38, 10.44, 6.95], [1.72, 5.94, 0.79], [0.59, 4.87, 2.88], [6.29, 5.93, 8.07], [3.14, 0.78, 9.06], [3.23, 4.8, 2.35], [6.33, 8.27, 3.11], [9.97, 3.52, 4.05], [1.4, 10.94, 2.92], [10.29, 1.3, 1.73], [3.91, 4.61, 4.97], [1.16, 4.24, 5.35], [8.3, 9.21, 4.19], [3.95, 9.64, 0.03], [7.49, 1.47, 5.42], [6.68, 2.44, 2.96], [4.3, 6.96, 3.84], [10.69, 5.88, 7.4], [5.59, 1.8, 10.24], [3.16, 9.37, 8.02], [5.98, 4.99, 3.15], [0.91, 2.16, 9.32], [8.36, 6.55, 0.48], [6.07, 6.06, 5.43], [1.44, 2.39, 2.19], [10.3, 4.76, 0.67]], "Si": [[7.1, 9.74, 3.25], [0.79, 0.97, 1.75], [11.03, 4.68, 4.39], [4.79, 8.32, 10.93], [3.93, 10.78, 8.14], [1.03, 5.84, 8.21], [4.99, 5.55, 4.31], [1.9, 5.74, 2.45], [4.77, 8.01, 2.69], [9.16, 7.64, 10.61], [3.49, 1.52, 5.79], [0.33, 5.79, 11.04], [1.16, 0.01, 4.55], [10.1, 6.89, 6.23], [6.56, 3.81, 2.18], [8.66, 4.96, 0.25], [6.37, 0.72, 9.37], [4.6, 2.58, 0.19], [8.02, 0.97, 6.89], [5.64, 6.76, 6.91], [7.51, 9.8, 0.24]]}}, "density": {"method": "The volume that VASP's r²SCAN+rVV10 gave after the learned potential's quench.", "known_error": "It was 4% from the measured density (root mean square) in 45 oxide glasses and dense films.", "g_per_cm3": 2.44}, "thermal_conductivity": {"method": "Calculated by the harmonic theory of Allen and Feldman, in r²SCAN+rVV10 without spin, by our plane-wave PAW DFT code. That relaxed the cell's atoms again at its volume, to 0.003 eV/Å, and found its force constants by perturbation theory, at 500 eV and Γ. They were interpolated to 4×4×4 wavevectors, with the long-ranged forces of the Born charges. A mode's diffusivity sums its couplings to the others by the heat flux, and we gave that sum's delta function a Gaussian's standard deviation of 1.5 meV, which is four spacings of the lower half of the modes. The modes have Bose–Einstein statistics, and the structure is frozen at every temperature. Anharmonicity, the long free paths of sound waves, any electrons' heat and a film's interfaces are left out.", "known_error": "It usually reads low, and it failed its check on films. For about 55 bulk oxide glasses at room temperature, it gave a median 0.8 of the measured value, and 0.65 to 1.1 for eight in ten. About a quarter of those were measured as diffusivities, which we multiplied by our own heat capacities. For 19 oxide and nitride films the median was 0.8 too, but that range was 0.5 to 1.6, and it predicted the changes between one laboratory's films no better than assuming none. In–Zn and In–Ga–Zn oxides read 0.45 to 0.75, and no oxide of Hf or Zr could be checked. Other temperatures are nearly unchecked, and the cold values can be much lower still, as Si₃N₄'s was at 100 K.", "at_300_k_w_per_m_k": 0.906, "along_x_y_and_z_at_300_k_w_per_m_k": [0.88, 0.768, 1.07], "by_temperature_w_per_m_k": {"100 K": 0.441, "150 K": 0.622, "200 K": 0.749, "250 K": 0.839, "300 K": 0.906, "400 K": 0.993, "500 K": 1.05, "600 K": 1.08}}, "dielectric_response": {"method": "Perturbation theory in r²SCAN+rVV10 by our DFT code, on a shifted 2×2×2 mesh, with the ions' part from the harmonic modes at Γ. One soft mode can dominate that part in a cell.", "known_error": "These weren't themselves checked against measurements. In 356 oxide cells both constants were a median 2% above those of a method in VASP, whose static constant erred by about 25% against measured oxides. That one was 1.6 to 1.8 times too high for five of nine films with much La or Zr, and only 0.4 to 0.6 of the four highest measured constants, those of Nb₂O₅, SrTa₂O₆, LaLuO₃ and a bismuth borate.", "electronic_dielectric_constant": 2.34, "static_dielectric_constant": 6.19, "mean_born_charges_e": {"Al": 2.63, "Mg": 1.98, "O": -1.64, "Si": 3.05}}, "run_times": ["r²SCAN+rVV10 relaxation, perturbation theory with a field and Allen–Feldman sums in our DFT code (99 atoms): 381 s on 16 vCPUs (AMD EPYC)."]}